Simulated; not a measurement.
{"material": "Ag(111) on TaB(111) (CrB structure)", "family": "metal films on borides", "design": {"metal": "Ag(111)", "substrate": "TaB(111)"}, "interface": "Ag(111) on TaB(111) (CrB structure)", "metal_structure": "fcc", "model": "A clean film on a clean face, at 0 K. It is strained to a common cell with at least six of its atoms to a layer, and never to a smaller one or a multiple of that, even where the two lattices match, so it usually meets the face at many different sites. The work of adhesion is the work to part them, or twice the metal's surface energy if that is less. The contact angle follows from it by the Young–Dupré equation.", "method": "r²SCAN+rVV10 with PAW at 450 eV, in the DFT code. The learned potential PET-MAD searched for the face's reconstruction and the film's placing, and DFT relaxed the lowest that it found, with the ceramic's lower half held and the film's outer layers rigid. There is no dipole correction. Each material's crystal and surface energy, and an insulator's band edges, were calculated once beforehand, and aren't among this design's timed runs.", "check_against_measurements": {"summary": "The work of adhesion was compared with published wetting, mostly read at second hand (Samsonov 1973, Passerone 2006 and 2007, and others). Nearly all is of liquid drops, whose works were divided by 0.78, the median ratio of the liquids' measured tensions to the calculated surface energies. On 18 pairs, changes were 1.21 J/m² off, against 1.36 for predicting none. All 18 were calculated to wet fully, though 13 were measured at over 90°, perhaps on oxidised faces. Each value is then twice the metal's surface energy, whatever the substrate. With one disputed pair, Cu on TiB₂, the method is no better than predicting no change. The height is unchecked. Those pairs are all on TiB₂, ZrB₂ and HfB₂, so the other borides are unchecked, as are films of Sb, Bi and compounds.", "properties": {"work of adhesion": {"bar": "missed, with an error in a change of 1.21 J/m² where at most 0.45 was allowed, and 55% of signs right where 80% were needed", "least_change_taken_as_resolved": "1.3 J/m²"}}}, "known_limit": "The work to part is the strained film's, while the metal's surface energy is the unstrained one. The contact angle, the cap on the work of adhesion and any interface energy therefore mix the two, and may be biased where the strain changes the film's area by over 5%, as it does in this cell. The size of that bias wasn't calculated.", "work_of_adhesion_J_per_m2": 2.47, "work_to_part_J_per_m2": 2.47, "work_to_part_before_sides_relax_J_per_m2": 2.66, "work_to_part_by_PET_MAD_J_per_m2": 2.15, "given_back_as_sides_relax_J_per_m2": {"film": 0.11, "ceramic": 0.07}, "contact_angle_degrees": 6, "metal_surface_energy_J_per_m2": 1.24, "ceramic_surface_energy_mean_of_both_faces_J_per_m2": 3.65, "first_layer_above_highest_ceramic_atom_angstrom": 2.19, "first_layer_to_nearest_ceramic_atom": {"Ag–B": {"least_angstrom": 2.3, "mean_angstrom": 2.81, "film_atoms": 12, "film_atoms_near_the_least": 5, "near_means_within_angstrom": 0.35}, "Ag–Ta": {"least_angstrom": 2.74, "mean_angstrom": 2.9, "film_atoms": 12, "film_atoms_near_the_least": 11, "near_means_within_angstrom": 0.35}}, "in_the_top_angstrom_of_a_cell_of_the_bare_face": "2 B and 2 Ta", "area_angstrom2": 81.4, "film_principal_strains": [-0.019, -0.0387], "angle_as_laid_between_film_shortest_in_plane_bond_and_face_shortest_repeat_degrees": 7.7, "k_mesh": [5, 2, 1], "crystals": ["TaB is indexed in Cmcm, with a = 3.272 Å, b = 8.666 Å, c = 3.150 Å, as DFT relaxed it. It started from the Crystallography Open Database's entry 2310099, which PET-MAD relaxed first."], "structure_relaxed_by_PET_MAD": {"cell_angstrom": [[-3.476, 4.393, 0.0], [-11.575, -8.785, 0.0], [0.0, 0.0, 27.803]], "elements": ["B", "B", "B", "B", "Ta", "Ta", "Ta", "Ta", "Ta", "Ta", "Ta", "Ta", "B", "B", "B", "B", "B", "B", "B", "B", "Ta", "Ta", "Ta", "Ta", "Ta", "Ta", "Ta", "Ta", "B", "B", "B", "B", "B", "B", "B", "B", "Ta", "Ta", "Ta", "Ta", "Ta", "Ta", "Ta", "Ta", "B", "B", "B", "B", "B", "B", "B", "B", "Ta", "Ta", "Ta", "Ta", "Ta", "Ta", "Ta", "Ta", "B", "B", "B", "B", "Ag", "Ag", "Ag", "Ag", "Ag", "Ag", "Ag", "Ag", "Ag", "Ag", "Ag", "Ag", "Ag", "Ag", "Ag", "Ag", "Ag", "Ag", "Ag", "Ag", "Ag", "Ag", "Ag", "Ag", "Ag", "Ag", "Ag", "Ag", "Ag", "Ag", "Ag", "Ag", "Ag", "Ag", "Ag", "Ag", "Ag", "Ag", "Ag", "Ag", "Ag", "Ag", "Ag", "Ag", "Ag", "Ag", "Ag", "Ag"], "positions_angstrom": [[-9.2, -0.462, 5.5], [-10.356, -4.854, 5.5], [-3.413, 3.931, 5.5], [-4.569, -0.462, 5.5], [-5.772, -2.515, 5.654], [-10.404, -2.515, 5.654], [-11.56, -6.908, 5.654], [-4.616, 1.878, 5.654], [-8.069, -4.24, 6.122], [-12.701, -4.24, 6.122], [-2.282, 0.153, 6.122], [-6.914, 0.153, 6.122], [-8.163, -1.862, 6.036], [-9.319, -6.254, 6.036], [-2.376, 2.531, 6.036], [-3.531, -1.862, 6.036], [-9.178, -2.756, 7.627], [-10.334, -7.149, 7.627], [-3.39, 1.636, 7.627], [-4.546, -2.756, 7.627], [-9.282, -0.377, 7.821], [-10.438, -4.769, 7.821], [-3.495, 4.016, 7.821], [-4.65, -0.377, 7.821], [-6.927, -2.131, 8.265], [-11.559, -2.131, 8.265], [-12.715, -6.524, 8.265], [-5.771, 2.262, 8.265], [-8.198, -4.145, 8.452], [-12.829, -4.145, 8.452], [-2.41, 0.248, 8.452], [-7.042, 0.248, 8.452], [-8.011, -0.641, 9.854], [-9.17, -5.03, 9.855], [-13.805, -5.026, 9.863], [-3.384, -0.637, 9.845], [-9.276, -2.657, 10.028], [-10.438, -7.045, 10.036], [-3.492, 1.74, 10.028], [-4.65, -2.66, 10.03], [-6.916, -4.413, 10.44], [-11.557, -4.405, 10.462], [-1.14, -0.007, 10.455], [-5.762, -0.019, 10.435], [-7.018, -2.038, 10.652], [-11.659, -2.03, 10.657], [-12.821, -6.412, 10.663], [-5.875, 2.362, 10.639], [-7.975, -2.915, 12.091], [-12.639, -2.91, 12.107], [-2.218, 1.484, 12.115], [-6.842, 1.474, 12.088], [-8.112, -0.568, 12.216], [-9.274, -4.934, 12.221], [-13.94, -4.925, 12.24], [-3.494, -0.55, 12.196], [-5.744, -2.297, 12.652], [-10.394, -2.293, 12.635], [-11.578, -6.654, 12.67], [-4.627, 2.095, 12.619], [-6.962, -4.307, 12.729], [-11.635, -4.301, 12.786], [-1.196, 0.087, 12.789], [-5.838, 0.081, 12.714], [-9.441, -2.319, 15.241], [-11.204, -0.147, 14.911], [-12.372, -2.68, 14.742], [-13.247, -5.334, 15.098], [-14.015, -0.437, 14.951], [-15.01, -3.164, 15.274], [-16.068, -5.646, 15.172], [-17.09, -8.29, 14.959], [-17.762, -3.437, 14.696], [-18.838, -6.065, 15.016], [-8.467, 0.268, 15.038], [-10.205, 2.477, 15.239], [-8.169, -1.374, 17.593], [-9.907, 0.796, 17.514], [-10.995, -1.749, 17.467], [-12.016, -4.299, 17.465], [-12.696, 0.433, 17.499], [-13.745, -2.102, 17.484], [-14.799, -4.71, 17.597], [-15.858, -7.286, 17.428], [-16.562, -2.504, 17.519], [-17.604, -5.056, 17.48], [-18.644, -7.635, 17.455], [-20.378, -5.437, 17.52], [-6.858, -0.437, 19.95], [-8.596, 1.76, 19.95], [-9.656, -0.803, 19.95], [-10.716, -3.365, 19.95], [-11.394, 1.394, 19.95], [-12.454, -1.169, 19.95], [-13.514, -3.731, 19.95], [-14.574, -6.294, 19.95], [-15.252, -1.535, 19.95], [-16.312, -4.097, 19.95], [-17.372, -6.66, 19.95], [-19.11, -4.463, 19.95], [-9.43, -2.389, 22.303], [-11.168, -0.193, 22.303], [-12.228, -2.755, 22.303], [-13.288, -5.318, 22.303], [-13.966, -0.559, 22.303], [-15.026, -3.121, 22.303], [-16.086, -5.684, 22.303], [-17.146, -8.246, 22.303], [-17.824, -3.487, 22.303], [-18.884, -6.05, 22.303], [-8.37, 0.173, 22.303], [-10.108, 2.37, 22.303]]}, "structure_relaxed_by_DFT": {"cell_angstrom": [[-3.476, 4.393, 0.0], [-11.575, -8.785, 0.0], [0.0, 0.0, 27.803]], "elements": ["B", "B", "B", "B", "Ta", "Ta", "Ta", "Ta", "Ta", "Ta", "Ta", "Ta", "B", "B", "B", "B", "B", "B", "B", "B", "Ta", "Ta", "Ta", "Ta", "Ta", "Ta", "Ta", "Ta", "B", "B", "B", "B", "B", "B", "B", "B", "Ta", "Ta", "Ta", "Ta", "Ta", "Ta", "Ta", "Ta", "B", "B", "B", "B", "B", "B", "B", "B", "Ta", "Ta", "Ta", "Ta", "Ta", "Ta", "Ta", "Ta", "B", "B", "B", "B", "Ag", "Ag", "Ag", "Ag", "Ag", "Ag", "Ag", "Ag", "Ag", "Ag", "Ag", "Ag", "Ag", "Ag", "Ag", "Ag", "Ag", "Ag", "Ag", "Ag", "Ag", "Ag", "Ag", "Ag", "Ag", "Ag", "Ag", "Ag", "Ag", "Ag", "Ag", "Ag", "Ag", "Ag", "Ag", "Ag", "Ag", "Ag", "Ag", "Ag", "Ag", "Ag", "Ag", "Ag", "Ag", "Ag", "Ag", "Ag"], "positions_angstrom": [[-9.2, -0.462, 5.5], [-10.356, -4.854, 5.5], [-3.413, 3.931, 5.5], [-4.569, -0.462, 5.5], [-5.772, -2.515, 5.654], [-10.404, -2.515, 5.654], [-11.56, -6.908, 5.654], [-4.616, 1.878, 5.654], [-8.069, -4.24, 6.122], [-12.701, -4.24, 6.122], [-2.282, 0.153, 6.122], [-6.914, 0.153, 6.122], [-8.163, -1.862, 6.036], [-9.319, -6.254, 6.036], [-2.376, 2.531, 6.036], [-3.531, -1.862, 6.036], [-9.178, -2.756, 7.627], [-10.334, -7.149, 7.627], [-3.39, 1.636, 7.627], [-4.546, -2.756, 7.627], [-9.282, -0.377, 7.821], [-10.438, -4.769, 7.821], [-3.495, 4.016, 7.821], [-4.65, -0.377, 7.821], [-6.927, -2.131, 8.265], [-11.559, -2.131, 8.265], [-12.715, -6.524, 8.265], [-5.771, 2.262, 8.265], [-8.198, -4.145, 8.452], [-12.829, -4.145, 8.452], [-2.41, 0.248, 8.452], [-7.042, 0.248, 8.452], [-8.019, -0.644, 9.833], [-9.177, -5.034, 9.845], [-13.814, -5.029, 9.848], [-3.392, -0.639, 9.827], [-9.294, -2.653, 10.025], [-10.455, -7.038, 10.037], [-3.512, 1.748, 10.027], [-4.666, -2.652, 10.024], [-6.926, -4.398, 10.441], [-11.571, -4.392, 10.465], [-1.158, 0.007, 10.462], [-5.78, -0.004, 10.438], [-7.039, -2.025, 10.645], [-11.674, -2.018, 10.655], [-12.84, -6.402, 10.658], [-5.899, 2.378, 10.636], [-8.005, -2.91, 12.089], [-12.66, -2.904, 12.115], [-2.247, 1.496, 12.11], [-6.879, 1.488, 12.092], [-8.129, -0.554, 12.172], [-9.284, -4.93, 12.193], [-13.958, -4.92, 12.203], [-3.528, -0.535, 12.163], [-5.778, -2.274, 12.663], [-10.407, -2.269, 12.646], [-11.604, -6.64, 12.668], [-4.674, 2.117, 12.635], [-6.999, -4.284, 12.731], [-11.663, -4.278, 12.788], [-1.238, 0.107, 12.803], [-5.886, 0.109, 12.729], [-9.435, -2.317, 15.225], [-11.214, -0.153, 14.9], [-12.388, -2.648, 14.727], [-13.263, -5.319, 15.039], [-14.041, -0.406, 14.855], [-15.01, -3.142, 15.259], [-16.04, -5.623, 15.157], [-17.04, -8.308, 14.961], [-17.758, -3.436, 14.652], [-18.796, -6.095, 14.909], [-8.465, 0.252, 14.973], [-10.199, 2.478, 15.23], [-8.161, -1.375, 17.547], [-9.905, 0.781, 17.453], [-10.994, -1.755, 17.434], [-12.018, -4.305, 17.39], [-12.694, 0.43, 17.433], [-13.743, -2.094, 17.433], [-14.794, -4.7, 17.549], [-15.855, -7.286, 17.389], [-16.572, -2.503, 17.458], [-17.603, -5.062, 17.417], [-18.641, -7.644, 17.37], [-20.364, -5.445, 17.474], [-6.856, -0.436, 19.852], [-8.594, 1.76, 19.852], [-9.654, -0.802, 19.852], [-10.714, -3.365, 19.852], [-11.392, 1.394, 19.852], [-12.452, -1.168, 19.852], [-13.513, -3.731, 19.852], [-14.573, -6.293, 19.852], [-15.251, -1.534, 19.852], [-16.311, -4.097, 19.852], [-17.371, -6.659, 19.852], [-19.109, -4.463, 19.852], [-9.428, -2.389, 22.205], [-11.166, -0.192, 22.205], [-12.226, -2.755, 22.205], [-13.287, -5.317, 22.205], [-13.964, -0.558, 22.205], [-15.025, -3.121, 22.205], [-16.085, -5.683, 22.205], [-17.145, -8.246, 22.205], [-17.823, -3.487, 22.205], [-18.883, -6.049, 22.205], [-8.368, 0.174, 22.205], [-10.106, 2.37, 22.205]]}, "run_times": ["search of a film's placings with PET-MAD (112 atoms): 86 s on 16 vCPUs (AMD EPYC).", "r²SCAN+rVV10 relaxation of a slab, 5 runs (48 to 112 atoms): 51 to 376 s each on 16 vCPUs (AMD EPYC)."]}